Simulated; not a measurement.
{"formula": "NaTl2MnBr5", "space_group": "Cmc2_1", "property": "magnetic ground state among collinear orders", "method": {"name": "r²SCAN+U+rVV10 (U = 1.7 eV on Mn)", "program": "dft", "known_error": "On oxides and halides with a U in our tests, it told rightly whether a magnet has a net moment or is an antiferromagnet in 158 of 184, missed measured ordered moments by 0.3 μB on average, and gave an order to 10 of 11 that really have none. Its competing phases and elements may have used any of our builds. Put on one zero, their energies agreed within 0.13 meV per atom in nine of ten, but about one magnetic run in fifty ended in another state."}, "notes": ["The moments are spins alone, and a site's is that within a sphere whose radius is about 0.4 of its atom's shortest bond.", "A label such as Br3 counts that element's sites, in the structure's order.", "The values with spin–orbit coupling rest on a further run, with no atom moved and the spins started along c. All the others leave it out.", "In our tests on five chlorides and bromides, the gap in r²SCAN with a U was up to 1.5 eV too narrow.", "With spin–orbit coupling a gap in r²SCAN+U+rVV10 is usually too narrow, so it needn't be nearer the real one than the gap without."], "caution": "Some of these results are doubtful; see the notes after them.", "structure": {"cell": {"a": 4.097, "b": 18.215, "c": 14.711}, "sites": [["Na", "4a", 0, 0.0302, 0], ["Tl", "4a", 0, 0.3572, 0.1581], ["Tl", "4a", 0, 0.4082, 0.7888], ["Mn", "4a", 0, 0.2843, 0.4338], ["Br", "4a", 0, 0.0086, 0.6784], ["Br", "4a", 0, 0.1383, 0.4645], ["Br", "4a", 0, 0.1909, 0.054], ["Br", "4a", 0, 0.2313, 0.8084], ["Br", "4a", 0, 0.4274, 0.3865]], "relaxed_in": "r²SCAN+U+rVV10 (U = 1.7 eV on Mn)", "starting_structure": "a calculated one from the Alexandria database"}, "values": {"magnetic_order": "antiferromagnetic", "kind_of_order_is_decided_in_this_method": false, "net_moment_μB_per_formula_unit": 0.0, "site_moments_μB": {"Mn": [4.58, -4.58], "Br3": [0.03, -0.03], "Br4": [0.03, -0.03]}, "with_spin_orbit": {"sizes_of_spin_moments_μB": {"Mn": 4.58}}, "without_it_on_the_same_k_points": {"sizes_of_spin_moments_μB": {"Mn": 4.58}}, "list_of_orders": [{"order": "spins opposed in none of the Mn–Mn pairs at 4.10 Å, all at 7.74 Å and all at 9.34 Å", "energy_meV_per_magnetic_atom": -0.4}, {"order": "spins opposed in none of the Mn–Mn pairs at 4.10 Å, half at 7.74 Å and all at 9.34 Å", "energy_meV_per_magnetic_atom": -0.3}, {"order": "the ground state's order (spins opposed in none of the Mn–Mn pairs at 4.10 Å, all at 7.74 Å and none at 9.34 Å)", "energy_meV_per_magnetic_atom": -0.2}, {"order": "spins opposed in none of the Mn–Mn pairs at 4.10 Å, none at 7.74 Å and all at 9.34 Å", "energy_meV_per_magnetic_atom": -0.2}, {"order": "parallel spins", "energy_meV_per_magnetic_atom": 0}, {"order": "spins opposed in all of the Mn–Mn pairs at 4.10 Å, half at 7.74 Å and half at 9.34 Å", "energy_meV_per_magnetic_atom": 0.9}]}, "ground_state": {"method": "r²SCAN+U+rVV10", "program": "dft", "energy_above_hull_meV_per_atom": 57}, "notes_on_the_results": {"notes": ["By their coarse meshes of k-points, the list's energies can be several meV off.", "The magnetic order is undecided, since the lowest states are too close to rank with confidence. One of them has a net moment of 5.0 μB per formula unit, and the values are for another. Spins are parallel out to 4.10 Å, and opposed in all of the Mn–Mn pairs at 7.74 Å and in none at 8.19 Å. The spins form alternating (001) layers, 7.4 Å apart.", "This is the lowest state found from seven collinear starts. The list's distances and energies, per Mn, are from rougher runs with fewer k-points, on the structure relaxed from parallel spins. With the full k-points, and relaxed only where that promised a gain, this state lies 0.2 meV per Mn below parallel spins. Relaxing this order promised next to no gain, so its structure is the one to which the parallel start relaxed. The order that is lowest in the list has no final run to set against this one, so the pattern of the opposed spins is in doubt. The gap depends on the order: in r²SCAN+U+rVV10 and on the same k-points, another state, with a net moment of 5.0 μB per formula unit, has a gap that is 0.07 eV narrower. The list leaves out further states, from −0.1 up."]}}